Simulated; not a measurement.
{"formula": "Ra2PtH6", "space_group": "Cmce", "property": "relaxed structure and formation energy", "method": {"name": "r²SCAN", "program": "dft", "known_error": "On compounds other than oxides and halides in our tests, it missed measured formation enthalpies by 0.06 eV per atom and volumes by 1.6% on average."}, "notes": ["A learned potential took the relaxation's first steps, and DFT finished it. No distortion of lower symmetry was looked for, except any that an order of spins or orbitals brings, so the crystal may be unstable against one.", "The values with spin–orbit coupling rest on a further run, with no atom moved. All the others leave it out.", "The hull is built from a list of measured and predicted phases of these elements, in the same method. Most of those were relaxed by a learned potential and then loosely by DFT, which in a few left the potential's cell as it was.", "In our tests the cohesive energies of 22 transition metals missed by 0.4 eV per atom on average, and a compound carries its elements' errors in proportion.", "The formation energy leaves out zero-point energy, which matters with so much hydrogen.", "A label such as H1 counts that element's sites, in the structure's order.", "Through its 12 H, Ra shares faces with 5 Ra, edges with 4 Ra and 4 Pt, and corners with 8 Ra. Through its 4 H, Pt shares edges with 8 Ra.", "The formation energy is relative to bcc Ra, fcc Pt and H₂ molecules.", "Our list of phases has no other structure of this formula, so none was compared.", "Nearly all the compounds of Ra from which the hull is built are copies of like elements' compounds, so a missing competing phase is likelier than usual.", "Radium has no stable isotope, so this crystal is radioactive.", "The gap in r²SCAN is typically 20 to 30% too narrow, by our tests.", "With spin–orbit coupling a gap in r²SCAN is usually too narrow, so it needn't be nearer the real one than the gap without."], "values": {"formation_energy_eV_per_atom": -0.608, "energy_above_hull_meV_per_atom": 0, "cohesive_energy_eV_per_atom": 3.12, "band_gap_eV": 2.41, "gap_is_direct": false, "least_direct_gap_eV": 2.43, "density_g_per_cm3": 7.61, "volume_Å3_per_atom": 15.84, "magnetic_order": "none", "formation_energy_with_spin_orbit_eV_per_atom": -0.604, "band_gap_with_spin_orbit_eV": 2.28, "least_direct_gap_with_spin_orbit_eV": 2.31, "dimensions_of_bonding": 3, "is_polar": false, "nearest_neighbours_Å": {"Pt–H": 1.65, "Ra–H": 2.73}, "neighbours": {"Ra": "12 H (4 at 2.73, 4 at 3.07 and 4 at 3.12 Å) [distorted RaH₁₂ cuboctahedron]", "Pt": "4 H (2 at 1.65 and 2 at 1.66 Å) [PtH₄ square]", "H1": "1 Pt at 1.65 Å and 4 Ra at 3.12 Å", "H2": "4 Ra at 2.73 Å", "H3": "1 Pt at 1.66 Å and 4 Ra at 3.07 Å"}, "shortest_distances_of_other_pairs_Å": {"Ra–Pt": 3.73}, "lowest_mixture_of_other_formulas": [{"formula": "RaPtH4", "space_group": "C2/c", "share_of_atoms": 0.667, "formation_energy_eV_per_atom": -0.619, "structure_is_by_analogy": true}, {"formula": "RaH2", "space_group": "Pnma", "share_of_atoms": 0.333, "formation_energy_eV_per_atom": -0.536, "structure_is_by_analogy": true}], "energy_above_that_mixture_meV_per_atom": -17}, "structure": {"cell": {"a": 14.893, "b": 6.187, "c": 6.189}, "sites": [["Ra", "8d", 0.3599, 0, 0], ["Pt", "4a", 0, 0, 0], ["H", "8d", 0.111, 0, 0], ["H", "8e", 0.25, 0.25, 0.25], ["H", "8f", 0, 0.1894, 0.8104]], "relaxed_in": "r²SCAN", "before_relaxation": {"source": "a guess, made by putting other elements into another crystal's structure, with its cell estimated from like compounds, by learned potentials and a fit to DFT's volumes", "space_group": "Cmce", "cell": {"a": 15.115, "b": 6.16, "c": 6.163}, "sites": [["Ra", "8d", 0.3608, 0, 0], ["Pt", "4a", 0, 0, 0], ["H", "8d", 0.1103, 0, 0], ["H", "8e", 0.25, 0.249, 0.25], ["H", "8f", 0, 0.1921, 0.8061]]}}, "notes_on_the_results": {"notes": ["The relaxed crystal is itself among the listed phases, one built by analogy with a form of Ba₂PtH₆.", "No moments survive from a start with parallel spins.", "The band gap is indirect, from a point near k = (0.01, 0.3, 0.21) to a point near k = (1, 0, 0.43). The least direct gap lies at a point near k = (1, 0.02, 0.45). Here k is in the reciprocal axes of the conventional cell."]}, "run_times": {"relaxation_and_ground_state": ["The learned potential PET-MAD, first guess at the structure, which DFT may not use (18 atoms): 10 s on 4 vCPUs (AMD EPYC).", "r²SCAN single point, 3 runs (18 atoms): from 7 s (24 k-points) to 41 s (36 k-points, spin-polarised) on 4 vCPUs, summing to 66 s.", "r²SCAN relaxation (18 atoms, 36 k-points, 6 steps): 65 s on 4 vCPUs (Intel Xeon).", "r²SCAN single point with band energies, 3 runs (18 atoms, 36 k-points): from 14 s (bands at 81 k-points) to 27 s (bands at 63 k-points) on 16 vCPUs (Intel Xeon), summing to 57 s.", "r²SCAN single point with band energies (18 atoms, 36 k-points, bands at 11 k-points): 20 s on 4 vCPUs (Intel Xeon).", "r²SCAN+SOC single point with band energies, 2 runs (18 atoms, 24 k-points): 40 s (bands at 15 k-points) and 8.9 min (with a search for the band edges over many further k-points) on 16 vCPUs (Intel Xeon).", "Together these used 3.0 vCPU-hours."]}}